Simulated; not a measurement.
{"film": "amorphous In–Zn oxide (In:Zn = 5:1)", "defect": "an oxygen vacancy", "method": "Plane-wave PAW DFT in VASP 6.6.1, with the potentials In_d, Ga_d_GW, Zn, O and H, at 450 eV, in a periodic amorphous cell of about 72 metal atoms, made self-consistent at the one k-point (¼, ¼, ¼). Each run begins with a rough one in PBEsol, which in a charged cell gives a BRMIX warning, as it starts from neutral atoms. Every run is a single point at a structure that r²SCAN relaxed in our DFT code, in a cell that a learned potential had quenched. A defect's structure is a minimum from a search about one site. It needn't be the lowest there, nor its charge the stable one. The cell has one defect for about 100 O, and a uniform background cancels any charge. Its O are matched to the perfect film's by the least movement, which also names any vacant site, and a distance from the defect is from the nearest of that site and its H. r²SCAN and LAK are meta-GGAs, and HSE06 is a screened hybrid. A shift is a core electron's binding energy, as XPS sees it, less its element's mean in the perfect cell. An initial-state shift has no hole, and is that of the depth of r²SCAN's 1s level, for the metals too. A shift with the hole comes from the cost in total energy of taking an electron from one atom's O 1s, In 3d, Ga 2p or Zn 2p shell and out of the cell, while the valence electrons relax, without spin, and the atoms and the other core electrons are held. That cost less the 1s level's depth is set against its mean over eight O, or two atoms of that metal, drawn at random from the perfect cell, and the difference is added to the initial-state shift. A defect's cell is aligned with the perfect one on the levels of the half of the atoms that lie furthest from the defect. The atoms described are any hydroxyl's O, the nearest metal to any H on metal and, where electrons are trapped, the nearby metal or pair of metals whose spheres gain most s electrons in r²SCAN. Beside an H, those must also match the metals that hold the electrons in our DFT code. If that leaves no O or no metal, the most changed one is added, which is that within 4 Å whose 1s level the defect moves most, up or down. In, Ga and Zn count as bonded to O within 2.65, 2.35 and 2.5 Å, and to H within 2.45, 2.2 and 2.25, and H to O within 1.3.", "film's_making": "The film is modelled by 7 cubic, periodic and stoichiometric cells of 174 atoms, with no surface and no hydrogen of their own. A learned potential cooled each from a melt, at 30 K/ps from 1,900 to 700 K, at no pressure. Most compositions were cooled more slowly, but those like this one then tend to crystallise. 1 more of this film's cells was dropped for beginning to crystallise. r²SCAN relaxed the cells to zero pressure, though a cube keeps a shear stress of about 1 GPa, and aged them: it put a vacancy (neutral, and +2) or a proton at each O, or a hydride beside each metal atom, relaxed, undid that and relaxed again, and kept any form that was over 0.04 eV lower with no O–O or metal–metal bond. A wider search can still find lower ones. A sputtered or ALD film isn't made so, and its structure may differ.", "known_errors": "An initial-state shift can have the wrong sign beside a defect: in our first 450 or so defects, r²SCAN's hole added 0.4 to 1.0 eV at a hydroxyl, and took 0.3 to 1.0 eV from a metal with trapped electrons, 0.2 ± 0.1 from a hydride's metal and 0.1 ± 0.2 from an O beside a vacancy. Beside a charged defect that was alone, with no free carriers, the shifts would be roughly 0.2 eV higher for each positive charge and lower for each negative one, which can be 100% of them, and that isn't added. The few drawn atoms leave the zero of the shifts with a hole unsure by about 0.04 eV, or 8% of a shift of 0.5 eV. In five defects' cells, a cutoff of 600 eV or four k-points moved r²SCAN's shifts by at most 0.01 eV, or 2% of their mean size. Between gases, such shifts were within about 5% of those of PySCF with all electrons, though each metal had only two or three gases. No larger cell was tried, and no second code has repeated a film.", "lab_check": "Against hydroxyls' measured O 1s shifts in eight crystalline hydroxides and oxyhydroxides, r²SCAN's were 14% (0.16 eV) off on average, mostly too small, which passes our bar of 25%. LAK's and HSE06's were 12% off. In amorphous InGaZnO₄, ZnGa₂O₄ and ZnAl₂O₄, seven separations of O 1s from a metal's line, less the same in that metal's own oxide, were 92% (0.23 eV) off in r²SCAN, which misses that bar, though the sources themselves scatter by 0.1 to 0.3 eV. The shifts of metal–metal bonds in GaSe and InSe had the right sign and were 33% too small, but are too few for a test. No shift at a vacancy or a hydride was checked.", "series": "XPS shifts: oxygen vacancies in amorphous In–Zn oxide (In:Zn = 5:1)", "cell": {"name": "cell 4, site 96, from a later search", "atoms_with_no_defect": "In60 Zn12 O102", "side_Å": 13.25, "film's_density_g/cm³": 6.63}, "charge": "+2", "metals_about_the_vacant_site_in_the_perfect_film": "In4", "atoms_within_4_Å_of_the_defect_or_described_below,_by_their_numbers_in_this_cell,_xyz_in_Å": "the vacant site: 0.00 0.00 0.00; O 153: 1.21 1.58 -0.65; O 171: -0.74 0.44 2.07; In 39: -0.79 2.12 0.58; O 144: -2.01 1.31 -0.97; In 53: -1.60 -1.44 1.61; In 30: -1.79 -0.52 -1.95; In 38: 2.72 0.68 0.44; O 77: -2.44 -1.71 -0.33; O 164: -0.50 -2.22 -2.34; O 119: -0.49 0.57 -3.21; O 122: -0.61 -3.20 0.88; In 50: 1.48 1.24 -2.83; O 146: 3.11 -1.31 0.78; O 108: 2.27 1.10 2.48; O 84: 2.43 -0.73 -2.49; In 55: 0.95 -0.03 3.55; Zn 71: -1.23 2.52 -2.44; O 132: -0.60 3.70 -0.92; O 124: 0.45 3.50 1.67", "atoms": [{"line": "O 1s of atom 171", "is": "the most changed O within 4 Å", "neighbours_(and_how_many_O_each_metal_has)": "In at 2.11 Å (5 O), In at 2.25 Å (6 O), In at 2.30 Å (5 O), In at 2.34 Å (6 O)", "from_the_defect_Å": 2.25, "in_the_perfect_film": "In at 2.11 Å (6 O), In at 2.11 Å (5 O), In at 2.22 Å (5 O), In at 2.46 Å (6 O)", "moved_from_there_Å": 0.41, "initial-state_shift_in_r²SCAN_eV": 1.08, "of_which_the_change_from_the_perfect_film_eV": 0.67, "shift_with_the_hole_eV": {"r²SCAN": 0.92, "LAK": 0.97, "HSE06": 0.96}}, {"line": "In 3d of atom 30", "is": "the most changed metal within 4 Å", "neighbours": "O at 2.05, 2.08, 2.10, 2.12 and 2.17 Å; nearest metal Zn at 3.13 Å", "from_the_defect_Å": 2.7, "in_the_perfect_film": "O at 2.12, 2.13, 2.14, 2.15, 2.18 and 2.29 Å; nearest metal Zn at 3.09 Å", "moved_from_there_Å": 0.45, "initial-state_shift_in_r²SCAN_eV": -0.12, "of_which_the_change_from_the_perfect_film_eV": 0.38, "shift_with_the_hole_eV": {"r²SCAN": -0.06, "LAK": -0.11, "HSE06": -0.03}}], "other_atoms_within_4_Å": {"columns": "the atom (and its neighbours), its distance from the defect in Å, its initial-state shift in r²SCAN, and the change in that from the perfect film, in eV", "rows": ["O 153 (In4) 2.10 0.77 0.48", "In 39 (6 O) 2.34 0.39 -0.18", "O 144 (In2Zn2) 2.59 0.32 0.38", "In 53 (5 O) 2.69 0.77 0.24", "In 38 (4 O) 2.84 0.56 0.21", "O 77 (In4) 3.00 0.53 0.32", "O 164 (In3Zn) 3.27 -0.04 0.06", "O 119 (In3Zn) 3.29 0.32 0.17", "O 122 (In4) 3.38 0.22 0.04", "In 50 (5 O, was 6 O) 3.43 0.28 0.12", "O 146 (In2Zn) 3.46 0.41 0.02", "O 108 (In3) 3.54 0.37 0.40", "O 84 (In3) 3.56 0.05 0.27", "In 55 (5 O) 3.68 0.49 0.20", "Zn 71 (5 O) 3.72 0.10 -0.15", "O 132 (In3Zn) 3.86 -0.19 -0.23", "O 124 (In4) 3.90 0.02 0.05"]}, "initial-state_shifts_in_r²SCAN_of_the_cell's_101_O": {"mean_change_from_the_perfect_film_of_the_12_within_4_Å_eV": 0.22, "greatest_eV": {"here": 1.08, "at_the_same_sites_in_the_perfect_film": 0.88}, "number_over_+0.8_eV": {"here": 1, "at_the_same_sites_in_the_perfect_film": 1}}, "rough_addition_to_the_shifts_beside_the_defect_if_it_were_alone,_with_no_background_or_free_carriers,_as_a_point_charge_in_the_film's_calculated_static_permittivity_eV": 0.33, "mean_seconds_for_one_hole_on_16_vCPUs,_with_the_last_two_starting_from_r²SCAN's_orbitals": {"the start in PBEsol": 190, "r²SCAN": 303, "LAK": 470, "HSE06": 2050}, "run_times": ["r²SCAN ground state, with core levels and field gradients, in VASP, 2 runs (173 to 174 atoms): 573 to 609 s each on 16 vCPUs (Intel Xeon).", "single points with a core hole in r²SCAN, then LAK, then HSE06, in VASP, 2 runs (173 atoms): 2,485 to 3,545 s each on 16 vCPUs (AMD EPYC, Intel Xeon).", "LAK ground state, with core levels and field gradients, in VASP (173 atoms): 790 s on 16 vCPUs (Intel Xeon).", "HSE06 ground state, with core levels and field gradients, in VASP (173 atoms): 2,869 s on 16 vCPUs (AMD EPYC)."]}